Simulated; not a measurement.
{"formula": "CaRu2GeC", "space_group": "Cmcm", "property": "Bader charges", "method": {"name": "r²SCAN, with Bader's analysis of the density", "program": "our DFT code", "known_error": "In our tests on over 100 crystals, our DFT code's and VASP's mean charges of an element differed by 0.01 e in the median, and by about 0.3 e at most, in perchlorates, where our DFT code's match a calculation with all the electrons."}, "notes": ["A Bader charge is not an oxidation state: in a salt it's usually smaller, and in an alloy it also counts how the atoms share the space.", "Our own script averages the atoms' charges, and gives any maximum of the density on a bond between two like atoms of a non-metal or metalloid to those atoms.", "Electrons between the atoms, as in an electride, count as an atom's unless the density has a maximum there."], "structure": {"cell": {"a": 3.931, "b": 10.971, "c": 7.295}, "sites": [["Ca", "4c", 0, 0.4556, 0.25], ["Ru", "8f", 0, 0.1629, 0.0556], ["Ge", "4c", 0, 0.731, 0.25], ["C", "4a", 0, 0, 0]], "relaxed_in": "r²SCAN", "starting_structure": "a calculated one, made by putting other elements into a structure from the Materials Project or the Crystallography Open Database and relaxing it with the learned potential PET-OMat"}, "values": {"mean_charges_e": {"Ca": 1.44, "Ru": -0.17, "Ge": -0.16, "C": -0.95}, "mean_basin_volumes_Å3": {"Ca": 12.5, "Ru": 18.1, "Ge": 16.6, "C": 13.4}}, "ground_state": {"method": "r²SCAN", "program": "our DFT code", "energy_above_hull_meV_per_atom": 49, "magnetic_order": "none"}, "run_times": {"this_property": ["Our DFT code, r²SCAN single point with Bader charges (10 atoms, 540 k-points): 29 s on 4 vCPUs (AMD EPYC)."]}}